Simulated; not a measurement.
{"formula": "NaLi5Sn4", "space_group": "R3m", "property": "optical response and colour of a metal", "method": {"name": "r²SCAN", "program": "dft", "known_error": "In our tests on 21 metals, its reflectance near 633 nm missed the measured one by 4 percentage points in the median, but by 19 to 28 in copper, TiN and AuAl₂, and in an earlier test by 38 in VN."}, "notes": ["The spectrum is that of independent particles, without local fields or spin–orbit coupling. The free electrons' damping isn't calculated, but taken as 0.1 eV. The transitions between bands are smeared by 0.1 eV, and their lifetimes, which would smooth peaks and dips, are left out.", "A reflectance is a flat surface's at normal incidence, and the colour is that of its mirror reflection in daylight. They and ε are means over polarisations. The film is free-standing and has that mean ε, and the sunlight is AM1.5G. The sphere is far smaller than the wavelength, and a value for a range is a mean over photon energy. The dip is the lowest clear local minimum from 390 to 750 nm, and its place is only rough.", "The lowest plasmon is taken as the first energy at which ε₁ rises through zero with an ε₂ under 2, or under 5 if that zero is sharp. The strongest peak of energy loss can lie far higher. Over 8 eV ε₁ often grazes zero, so the plasmon can be many eV wide, and another zero could have counted. Its energy hasn't been tested against measurement."], "structure": {"cell": {"a": 4.955, "c": 31.44}, "sites": [["Na", "3a", 0, 0, 0], ["Li", "3a", 0, 0, 0.1024], ["Li", "3a", 0, 0, 0.3813], ["Li", "3a", 0, 0, 0.4686], ["Li", "3a", 0, 0, 0.5752], ["Li", "3a", 0, 0, 0.6584], ["Sn", "3a", 0, 0, 0.2018], ["Sn", "3a", 0, 0, 0.2908], ["Sn", "3a", 0, 0, 0.7462], ["Sn", "3a", 0, 0, 0.8378]], "relaxed_in": "r²SCAN", "starting_structure": "a calculated one from the Materials Project"}, "values": {"unscreened_plasma_energy_of_free_electrons_eV": 2.74, "least_unscreened_plasma_energy_over_polarisations_eV": 2.45, "polarisation_of_plasmon_and_onset": "across c", "lowest_plasmon_eV": 12.06, "interband_onset_eV": null, "reflectance_percent": {"450 nm": 47, "550 nm": 43, "633 nm": 39, "650 nm": 39}, "permittivity_at_633_nm": {"ε1": 7.8, "ε2": 14}, "dip_in_reflectance": {"wavelength_nm": 650, "reflectance_percent": 39}, "interband_ε2": {"0.5 eV": 66, "0.75 eV": 36, "1 eV": 13, "1.25 eV": 12, "1.5 eV": 13, "2 eV": 14, "3 eV": 21, "5 eV": 4.6}, "colour_CIELAB": {"L*": 71, "a*": 0, "b*": -6, "C*": 6}, "sunlight_absorbed_by_an_opaque_piece_percent": 50, "daylight_through_a_10_nm_film_percent": 28, "width_of_hyperbolic_range_eV": 0.0, "absorption_of_a_small_sphere_in_water_um2_per_um3": {"400 to 700 nm": 12, "700 to 1350 nm": 8.7}, "mean_interband_ε2_from_800_to_2500_nm": 25}, "ground_state": {"method": "r²SCAN", "program": "dft", "energy_above_hull_meV_per_atom": 98, "magnetic_order": "none"}, "notes_on_the_results": {"notes": ["The free electrons' plasma energy is 2.74 eV (2.9 across c and 2.4 along c). The plasmon is given for light polarised across c, where the crystal conducts best. That polarisation's ε₁ first rises through zero at 0.32 eV, but with an ε₂ of 80 that is too damped to count as a plasmon. The lowest zero that is sharp, or has little loss, is the plasmon at 12.06 eV.", "Up to 8 eV, the mean ε₂ of the transitions between bands has local peaks of 65 at 0.5 eV and 21 at 3.1 eV. For light polarised across c, the ε₂ of the transitions between bands is already over 1 at 0.3 eV, the lowest energy that is looked at, so no onset is given. A clear window, in which it stays under 1 just above the plasmon, is looked for only where the plasmon lies under 5 eV.", "At 633 nm, by axis, ε is 4.1 + 8.4i across c and 15 + 24i along c. Depending on the polarisation, it reflects 33% across c and 52% along c, a contrast of 19 points.", "Between 0.5 and 5 eV, a small sphere of it in water absorbs with its most prominent peak at 1.80 eV, where its cross-section for each volume is 12 μm² per μm³ and ε is 1.8 + 8.7i for the polarisation that absorbs most. By 5 eV that cross-section has risen further, to 97. The sphere's plasmon needs ε₁ near −3.5 and a small ε₂.", "From 0.77 eV to 1.60 eV, ε₁ is negative for one polarisation and positive for another, and that is the widest of several such stretches. But to count as hyperbolic it has to be larger in size than ε₂ in both, and no such range is 0.05 eV wide. Within that stretch it comes nearest at 1.05 eV, where ε is −12 + 13i across c and 11 + 12i along c."]}, "run_times": {"this_property": ["r²SCAN single point with independent-particle optics (10 atoms, 338 k-points, 63 empty bands): 58 min on 4 vCPUs (AMD EPYC)."]}}